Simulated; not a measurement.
{"formula": "Sr2InSi2", "space_group": "P4/mbm", "property": "electric field gradients and quadrupole couplings", "method": {"name": "r²SCAN", "program": "dft", "known_error": "In our tests on 74 crystals, 83 quadrupole couplings of various elements lay typically 10% from the measured ones, and within 25% four times in five, though small ones can be far off."}, "notes": ["The gradients are for atoms at rest. Vzz is the tensor's principal value of largest size. A coupling is the size of eQVzz/h, for the isotope's tabulated quadrupole moment Q (Stone, IAEA, INDC(NDS)-0833, 2021).", "Spin–orbit coupling is left out, which can move the gradients at and beside In. In our tests it moved some heavy elements' by next to nothing, and Bi's in Bi₂Se₃ by over half."], "caution": "Some of these results are doubtful; see the notes after them.", "structure": {"cell": {"a": 7.431, "c": 4.804}, "sites": [["Sr", "4g", 0.1782, 0.6782, 0], ["In", "2b", 0, 0, 0.5], ["Si", "4h", 0.3875, 0.8875, 0.5]], "relaxed_in": "r²SCAN", "starting_structure": "a calculated one from the Alexandria database"}, "values": {"sites": {"Sr": {"Vzz_1e21_V_per_m2": 3.16, "asymmetry": 0.28, "isotope": "87Sr", "quadrupole_coupling_size_MHz": 23.3, "highest_NQR_line_MHz": 3.86}, "In": {"Vzz_1e21_V_per_m2": -9.2, "asymmetry": 0.0, "Vzz_axis": "along c", "isotope": "115In", "quadrupole_coupling_size_MHz": 172, "highest_NQR_line_MHz": 28.6}, "Si": {"Vzz_1e21_V_per_m2": -4.57, "asymmetry": 0.73}}}, "ground_state": {"method": "r²SCAN", "program": "dft", "energy_above_hull_meV_per_atom": 95, "magnetic_order": "none"}, "notes_on_the_results": {"notes": ["By Löwdin's projections, In's p orbital along the axis of Vzz holds 0.83 electrons, and the two across it 0.60 each on average. These counts move charge from anions to cations, so they compare only between sites with like neighbours, and to about 0.03 electron. In our tests such counts followed large changes of a gradient, but not always those of about 10%.", "At Sr and Si, a coarser mesh of k-points may change the gradient by up to a quarter, or by 0.04 × 10²¹ V/m² where it is small."]}, "run_times": {"this_property": ["r²SCAN single point with electric field gradients (10 atoms, 1,536 k-points): 12 s on 16 vCPUs (Intel Xeon).", "r²SCAN single point with electric field gradients (10 atoms, 648 k-points): 33 s on 4 vCPUs (Intel Xeon).", "r²SCAN single point (10 atoms, 320 k-points): 28 s on 4 vCPUs (Intel Xeon).", "Together these used 7.3 vCPU-minutes."]}}